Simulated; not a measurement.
{"material": "amorphous SiO₂/largely crystalline HfO₂ with an oxide layer of 50% Ce and 50% Y", "family": "dipole layers between amorphous silica and largely crystalline hafnia", "design": {"dopant": "Y", "codopant": "Ce", "share": 50}, "added_cations_1e14_per_cm2": {"Ce": 3.63, "Y": 3.63}, "method": "Learned potentials made this structure. NEP89 quenched the two films, and PET-MAD relaxed them, and then, with every mass set to 25 u, melted the middle of the stack at 5000 K, held it at 3200 K for 4.5 ps, cooled it to 1400 K in 9 ps and then to 100 K, and relaxed it. r²SCAN at 500 eV (PAW, Γ point, dipole correction) then relaxed it for up to 12 steps, towards 0.12 eV/Å. Atoms tagged 0 stayed where the potentials put them, and those tagged 2 moved as one body. The undoped stacks' and crystalline oxides' values were calculated beforehand in the DFT code, with the same PAW files. A threshold shift is the vacuum step of a blank, which is the same stack with a layer of HfO₂, less this stack's.", "check_against_measurements": "This method missed its check: for six elements, differences between mean shifts were 0.32 V off, where 0.25 was allowed and predicting no change gives 0.44. That supports a large change's direction, and not its size. The other quantities are unchecked. No measured shift was compared for Ce. Measured with Y alone, in other stacks: −0.14 V for 0.1 nm of its oxide, and −0.22 V for 0.7 nm (Zheng et al., IEEE Transactions on Electron Devices, 2022).", "limits": "There is no silicon channel, gate metal or fixed charge, and the layer was put at the interface by hand. The potentials have no explicit long-range electrostatics. PET-MAD's energies favour large dipoles more than r²SCAN's do, so it probably exaggerates differences between layers. The slab's free faces can set its gap. The melt's height is fixed by an assumed volume for each oxide, which the added thickness mostly repeats.", "note": "This is one small glass. Its step scatters from glass to glass by 0.6 to 1.2 V, depending on the layer, so only the mean of many is a prediction. A state's shares are as the DFT code divides it among the atoms, and another division would give other shares.", "zero_of_the_shifts": "The blank only adds HfO₂ to HfO₂, which should shift nothing, yet its vacuum step lies 0.26 ± 0.05 V from that of the stack with no layer, for an unknown cause. So the zero of these shifts is unsure by about that much, and those from the blank were mostly more negative than the measured ones.", "threshold_shift_of_all_cells_V": {"mean": -0.413, "standard_error": 0.062, "cells": 125, "mean_from_the_stack_with_no_layer": -0.145}, "r2SCAN": {"vacuum_step_hafnia_less_silica_eV": -1.845, "slab_gap_eV": 1.728, "highest_filled_state_shares": {"O": 0.94, "Si": 0.02, "Hf": 0.02, "Y": 0.01, "Ce": 0.01}, "lowest_empty_state_shares": {"O": 0.03, "Si": 0.0, "Hf": 0.0, "Y": 0.0, "Ce": 0.97}, "threshold_shift_V": 0.201, "largest_force_left_eV_per_angstrom": 0.115, "dopants": {"Ce": {"effective_coordination_number": 4.69, "oxygen_bond_angstrom": 2.199, "share_of_its_oxygens_on_Si": 0.16, "share_of_its_oxygens_on_Hf": 0.74}, "Y": {"effective_coordination_number": 5.97, "oxygen_bond_angstrom": 2.32, "share_of_its_oxygens_on_Si": 0.3, "share_of_its_oxygens_on_Hf": 0.6}}, "Si_O_Si_bridges": 42, "oxygens_on_one_Si": 12, "O_O_bonds": 0}, "structure_from_the_learned_potentials": {"cell_angstrom": [10.5, 10.5, 29.0], "elements": "O Si Si O O Si Si O O Si O O Si O O O O O Si O O O O O O O O O Si O O Si O O O Si Si O O O Si O O O Si O O Si O O Si Si Si O Si O O O O Si O O Si Si Si O Si Si O O O O O O Hf O Hf Hf O O O O Hf Hf O Hf O O O O O O Hf Hf O O Hf Hf O O Hf O O Hf Hf O O O O Hf Hf O O Hf O O Hf O O O O O Hf O O Hf O Hf O Hf O O O O Hf O O O Hf O O O O Hf O Y O Y O O O Ce Y O O O O Y Ce O Ce O O O O Ce", "tags": "0111010000010110100011110101010100000000111101111010001110010101110110011122112221212211122212112211221222211112112111221212121112222212112211211111111111111111111111", "positions_angstrom": [[0.079, 10.281, 7.504], [5.198, 2.698, 11.387], [5.538, 6.216, 9.792], [2.998, 6.248, 12.088], [1.404, 2.57, 7.3], [6.894, 3.675, 8.911], [5.028, 10.358, 6.868], [2.867, 2.865, 5.19], [10.083, 4.404, 7.524], [9.795, 4.608, 5.912], [2.537, 8.238, 8.273], [6.361, 2.431, 12.496], [1.362, 2.436, 5.679], [0.716, 9.062, 9.846], [4.022, 9.536, 10.813], [9.0, 10.304, 5.345], [8.094, 7.557, 11.318], [5.268, 10.115, 8.448], [1.043, 3.939, 8.1], [8.203, 4.44, 5.561], [8.645, 9.271, 9.247], [5.636, 6.093, 11.431], [0.695, 4.875, 12.053], [0.786, 3.65, 9.661], [4.459, 1.349, 6.565], [2.666, 0.273, 15.928], [0.972, 0.906, 5.288], [5.572, 7.788, 9.478], [0.024, 10.211, 5.867], [0.449, 7.893, 16.073], [4.045, 9.175, 6.336], [3.279, 0.226, 11.671], [6.815, 3.069, 7.344], [0.403, 8.743, 5.346], [2.076, 5.134, 7.705], [9.358, 0.05, 8.556], [3.682, 5.298, 7.927], [0.218, 3.483, 5.152], [10.279, 6.094, 5.463], [7.656, 1.917, 5.226], [4.385, 5.457, 12.348], [1.573, 5.861, 14.811], [8.307, 3.53, 9.676], [1.646, 0.338, 11.43], [0.621, 7.326, 6.086], [4.076, 5.546, 9.471], [4.094, 1.524, 11.219], [5.378, 9.35, 9.889], [6.69, 9.773, 10.799], [2.228, 7.192, 5.875], [0.29, 10.317, 10.75], [4.264, 2.882, 6.036], [7.805, 0.562, 6.09], [8.265, 0.832, 7.635], [3.266, 9.853, 14.709], [5.78, 2.96, 9.878], [6.58, 5.308, 8.95], [6.435, 10.212, 6.086], [4.238, 3.925, 7.294], [1.857, 7.292, 15.515], [4.31, 6.599, 7.174], [1.259, 6.616, 10.079], [3.308, 7.849, 6.884], [1.416, 6.324, 11.679], [1.14, 7.796, 8.962], [10.065, 0.904, 9.761], [7.058, 3.302, 5.774], [8.19, 9.051, 10.817], [5.072, 5.65, 13.792], [5.545, 3.432, 5.157], [0.199, 7.421, 7.67], [7.092, 3.952, 15.53], [10.074, 7.266, 20.096], [9.669, 1.897, 17.824], [4.233, 3.741, 22.322], [0.351, 3.744, 23.797], [5.974, 8.931, 19.764], [6.73, 9.352, 15.298], [5.648, 5.496, 21.839], [3.119, 5.491, 22.034], [2.793, 0.24, 23.845], [1.428, 0.636, 18.939], [6.896, 1.99, 23.423], [3.355, 7.216, 18.46], [8.37, 5.492, 22.035], [6.897, 8.99, 23.423], [4.271, 2.118, 18.28], [9.985, 3.506, 14.942], [4.792, 9.539, 15.087], [8.042, 7.24, 23.846], [5.602, 3.744, 23.794], [5.646, 1.994, 21.837], [3.103, 3.845, 18.6], [1.648, 8.989, 23.424], [4.431, 3.752, 20.213], [9.561, 3.733, 20.159], [1.647, 5.49, 23.425], [4.234, 7.241, 22.324], [9.612, 9.288, 18.048], [7.938, 8.865, 13.81], [1.647, 1.99, 23.423], [0.352, 0.244, 23.796], [1.541, 3.486, 19.758], [9.484, 3.741, 22.323], [9.484, 7.243, 22.323], [0.351, 7.246, 23.799], [0.397, 1.995, 21.839], [6.929, 3.822, 19.639], [9.704, 0.292, 20.264], [10.361, 5.236, 13.982], [5.996, 5.581, 19.65], [3.12, 8.99, 22.035], [2.042, 5.741, 18.845], [0.251, 5.36, 19.652], [8.043, 0.24, 23.845], [2.076, 3.091, 16.98], [8.129, 0.324, 17.72], [4.519, 5.375, 18.123], [2.792, 7.238, 23.847], [3.119, 1.993, 22.034], [8.638, 4.716, 12.7], [8.369, 8.992, 22.034], [9.752, 3.655, 11.004], [2.793, 3.74, 23.848], [9.749, 5.417, 17.939], [9.483, 0.242, 22.321], [0.552, 7.304, 12.628], [5.828, 2.048, 19.626], [4.496, 0.228, 20.164], [4.232, 0.242, 22.322], [5.601, 0.245, 23.795], [0.398, 5.496, 21.84], [8.369, 1.992, 22.033], [5.601, 7.244, 23.798], [0.267, 9.147, 19.62], [0.398, 8.994, 21.839], [2.07, 8.649, 18.92], [7.054, 7.29, 19.794], [6.898, 5.49, 23.424], [5.648, 8.994, 21.84], [3.17, 7.095, 16.458], [4.472, 7.162, 20.192], [8.043, 3.74, 23.847], [0.142, 2.021, 19.694], [2.307, 8.537, 14.479], [10.148, 8.819, 13.961], [6.941, 1.972, 17.916], [7.409, 6.657, 13.146], [9.447, 2.226, 12.289], [4.688, 8.845, 18.184], [3.322, 0.104, 13.276], [0.798, 1.808, 15.957], [8.157, 3.788, 17.697], [9.156, 6.626, 14.675], [7.709, 0.602, 15.69], [7.029, 0.107, 19.51], [7.279, 9.001, 17.191], [8.882, 7.274, 17.092], [3.34, 0.119, 18.189], [9.516, 9.777, 11.682], [8.048, 2.634, 13.852], [0.027, 0.418, 14.773], [7.031, 5.716, 17.674], [6.631, 7.208, 15.348], [4.258, 3.925, 11.909], [5.618, 5.533, 15.968]]}, "structure_after_r2SCAN": {"cell_angstrom": [10.5, 10.5, 29.0], "elements": "O Si Si O O Si Si O O Si O O Si O O O O O Si O O O O O O O O O Si O O Si O O O Si Si O O O Si O O O Si O O Si O O Si Si Si O Si O O O O Si O O Si Si Si O Si Si O O O O O O Hf O Hf Hf O O O O Hf Hf O Hf O O O O O O Hf Hf O O Hf Hf O O Hf O O Hf Hf O O O O Hf Hf O O Hf O O Hf O O O O O Hf O O Hf O Hf O Hf O O O O Hf O O O Hf O O O O Hf O Y O Y O O O Ce Y O O O O Y Ce O Ce O O O O Ce", "tags": "0111010000010110100011110101010100000000111101111010001110010101110110011122112221212211122212112211221222211112112111221212121112222212112211211111111111111111111111", "positions_angstrom": [[0.079, 10.281, 7.504], [5.221, 2.628, 11.295], [5.598, 6.196, 9.717], [3.05, 6.189, 11.997], [1.404, 2.57, 7.3], [6.94, 3.67, 8.878], [5.028, 10.358, 6.868], [2.867, 2.865, 5.19], [10.083, 4.404, 7.524], [9.795, 4.608, 5.912], [2.537, 8.238, 8.273], [6.369, 2.316, 12.399], [1.362, 2.436, 5.679], [0.708, 9.003, 9.854], [4.043, 9.451, 10.76], [9.0, 10.304, 5.345], [8.136, 7.47, 11.19], [5.268, 10.115, 8.448], [1.043, 3.939, 8.1], [8.203, 4.44, 5.561], [8.648, 9.255, 9.206], [5.697, 6.026, 11.35], [0.804, 4.72, 11.975], [0.834, 3.604, 9.642], [4.459, 1.349, 6.565], [2.711, 0.019, 15.695], [0.972, 0.906, 5.288], [5.632, 7.764, 9.409], [0.024, 10.211, 5.867], [0.646, 7.738, 15.773], [4.045, 9.175, 6.336], [3.306, 0.188, 11.536], [6.815, 3.069, 7.344], [0.403, 8.743, 5.346], [2.076, 5.134, 7.705], [9.358, 0.05, 8.556], [3.682, 5.298, 7.927], [0.218, 3.483, 5.152], [10.279, 6.094, 5.463], [7.656, 1.917, 5.226], [4.424, 5.379, 12.225], [1.695, 5.652, 14.568], [8.354, 3.477, 9.616], [1.674, 0.311, 11.349], [0.621, 7.326, 6.086], [4.126, 5.527, 9.454], [4.122, 1.466, 11.043], [5.41, 9.309, 9.85], [6.711, 9.711, 10.788], [2.228, 7.192, 5.875], [0.296, 10.28, 10.723], [4.264, 2.882, 6.036], [7.805, 0.562, 6.09], [8.265, 0.832, 7.635], [3.366, 9.68, 14.455], [5.821, 2.966, 9.826], [6.651, 5.302, 8.888], [6.435, 10.212, 6.086], [4.238, 3.925, 7.294], [2.023, 7.115, 15.175], [4.31, 6.599, 7.174], [1.289, 6.541, 10.016], [3.308, 7.849, 6.884], [1.464, 6.189, 11.595], [1.149, 7.762, 8.95], [10.07, 0.888, 9.762], [7.058, 3.302, 5.774], [8.211, 8.987, 10.764], [5.133, 5.527, 13.663], [5.545, 3.432, 5.157], [0.199, 7.421, 7.67], [7.255, 3.705, 15.283], [10.271, 7.117, 19.654], [9.898, 1.72, 17.468], [4.397, 3.593, 21.917], [0.515, 3.596, 23.392], [6.177, 8.756, 19.338], [6.796, 9.135, 15.174], [5.812, 5.348, 21.434], [3.283, 5.343, 21.629], [2.957, 0.092, 23.44], [1.629, 0.439, 18.693], [7.061, 1.842, 23.018], [3.539, 7.074, 18.07], [8.534, 5.343, 21.63], [7.062, 8.842, 23.018], [4.497, 1.976, 17.888], [10.054, 3.327, 14.802], [4.897, 9.403, 14.824], [8.206, 7.091, 23.441], [5.766, 3.596, 23.39], [5.81, 1.846, 21.432], [3.284, 3.687, 18.235], [1.812, 8.84, 23.019], [4.604, 3.602, 19.829], [9.741, 3.581, 19.724], [1.811, 5.342, 23.02], [4.398, 7.093, 21.919], [9.838, 9.149, 17.654], [7.999, 8.691, 13.686], [1.811, 1.842, 23.018], [0.516, 0.096, 23.391], [1.744, 3.339, 19.412], [9.649, 3.593, 21.918], [9.648, 7.094, 21.918], [0.515, 7.097, 23.394], [0.561, 1.847, 21.434], [7.111, 3.669, 19.346], [9.83, 0.155, 19.844], [10.409, 5.074, 13.867], [6.185, 5.422, 19.306], [3.284, 8.842, 21.63], [2.254, 5.58, 18.464], [0.474, 5.21, 19.272], [8.207, 0.092, 23.44], [2.293, 2.875, 16.656], [8.337, 0.161, 17.49], [4.712, 5.213, 17.764], [2.956, 7.09, 23.442], [3.283, 1.845, 21.628], [8.739, 4.601, 12.544], [8.533, 8.844, 21.63], [9.791, 3.554, 10.941], [2.957, 3.592, 23.443], [10.001, 5.24, 17.555], [9.647, 0.094, 21.916], [0.542, 7.131, 12.531], [6.014, 1.9, 19.266], [4.655, 0.076, 19.766], [4.397, 0.094, 21.917], [5.765, 0.097, 23.39], [0.562, 5.347, 21.435], [8.534, 1.844, 21.628], [5.765, 7.096, 23.393], [0.473, 9.02, 19.236], [0.562, 8.846, 21.434], [2.261, 8.489, 18.53], [7.263, 7.127, 19.455], [7.062, 5.342, 23.019], [5.812, 8.846, 21.435], [3.356, 6.938, 16.09], [4.672, 7.027, 19.788], [8.207, 3.592, 23.442], [0.357, 1.863, 19.326], [2.468, 8.354, 14.123], [10.197, 8.68, 13.823], [7.188, 1.837, 17.623], [7.496, 6.506, 12.984], [9.514, 2.075, 12.189], [4.852, 8.706, 17.779], [3.388, 0.112, 13.142], [0.944, 1.658, 15.606], [8.426, 3.62, 17.462], [9.2, 6.439, 14.6], [7.81, 0.392, 15.486], [7.181, -0.012, 19.235], [7.397, 8.837, 17.087], [9.047, 7.093, 16.876], [3.526, -0.024, 17.851], [9.523, 9.709, 11.641], [8.117, 2.347, 13.737], [0.064, 0.295, 14.464], [7.256, 5.524, 17.387], [6.689, 7.05, 15.185], [4.269, 3.839, 11.83], [5.791, 5.277, 15.735]]}, "run_times": ["melt and quench of 2 cells with the learned potential PET-MAD, 64 runs (166 atoms): 2,122 to 6,489 s each on 4 vCPUs (AMD EPYC, Intel Xeon).", "r²SCAN relaxation, 128 runs (166 atoms): 437 to 18,633 s each on 16 vCPUs (AMD EPYC, Intel Xeon).", "HSE06 single point, 4 runs (166 atoms): 492 to 839 s each on 16 vCPUs (AMD EPYC)."]}